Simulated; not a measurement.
{"formula": "RbTmO2", "space_group": "R-3m", "property": "point defect", "of": {"defect": "interstitial O"}, "method": {"name": "r²SCAN supercell at one k-point, searched from several starting structures in PBEsol, corrected for its size, and set against HSE06's band edges", "program": "VASP 6.6.1, with our DFT code for the band edges and the permittivity, and pydefect 0.10.1 for the correction"}, "notes": ["Charges from +2 to −2 were calculated, in a supercell of 48 atoms whose images lie 9.6 Å apart. There, at one mean-value k-point, away from Γ, VASP relaxed 18 defect structures with PBEsol, and then, with r²SCAN, the best at each charge that the defect held. A relaxation stops, often at its first step in the second functional, once it is predicted to gain under 4 meV more in the first or 8 meV in the second, and that gain is counted. One that runs out of steps may have up to 50 meV left. The size correction (after Kumagai and Oba) uses a static permittivity of 9.8 to 15.9 by axis.", "Aligned by the mean electrostatic potential, HSE06's valence-band top lies 0.73 eV below r²SCAN's, and its conduction-band bottom 0.29 eV above r²SCAN's, whose gap is 4.14 eV with the supercell's settings. The 4f electrons of Tm are held in the core, so any band edge, level or trapping that they would bring is left out. Unless it is said below, a deep level stays put while those edges move, so its depth changes by that edge's shift.", "The remaining notes are on the crystal's structure and ground state.", "Tm is calculated as trivalent, with its 4f electrons held in the core, so their moment and levels are left out. Its PAW file is pslibrary's, regenerated with an added f projector that was set by agreement with VASP.", "Tm's empty 4f level may really lie below the conduction band, and narrow the gap.", "The gap in r²SCAN is usually too narrow, unless a real 4f level lies inside it."], "caution": "Some of these results are doubtful; see the notes after them.", "values": {"host_band_gap_eV": 5.16, "stable_charges": [1, 0, -1, -2], "transition_levels": [{"charges": "+1/0", "above_valence_band_eV": 0.95, "below_conduction_band_eV": 4.21}, {"charges": "0/-1", "above_valence_band_eV": 3.23, "below_conduction_band_eV": 1.92}, {"charges": "-1/-2", "above_valence_band_eV": 3.25, "below_conduction_band_eV": 1.91}], "formation_energy_with_fermi_level_at_valence_band_top_eV": {"+2": 1.62, "+1": 1.32, "0": 2.27, "-1": 5.5, "-2": 8.75}, "formation_energy_with_fermi_level_in_mid_gap_eV": 2.27, "growth_for_these_energies": {"favours_the_defect": "most", "chemical_potentials_from_elements_at_0_K_eV": {"O": -1.1}, "in_equilibrium_with": ["O₂ gas at 1000 K and 1 bar"]}, "opposite_growth": {"chemical_potentials_from_elements_at_0_K_eV": {"O": -4.22}, "in_equilibrium_with": ["elemental Rb", "solid Tm₂O₃ from the Materials Project"], "adds_to_formation_energy_eV": 3.12}, "unpaired_electrons": {"+1": 1, "0": 0, "-1": 1, "-2": 0}, "capture_of_a_carrier": {"charge_before": -1, "captures": "hole", "zero_phonon_line_eV": 3.23, "relaxation_energy_eV": 2.56, "mean_phonon_energy_meV": null, "huang_rhys_factor": null, "classical_barrier_to_nonradiative_capture_eV": null, "emission_peak_if_radiative_eV": null, "emission_width_at_300_K_eV": null}}, "structure": {"cell": {"a": 3.413, "c": 19.455}, "sites": [["Rb", "3a", 0, 0, 0], ["Tm", "3b", 0, 0, 0.5], ["O", "6c", 0, 0, 0.2244]], "relaxed_in": "r²SCAN", "starting_structure": "a measured one from the Crystallography Open Database"}, "ground_state": {"method": "r²SCAN", "program": "our DFT code", "energy_above_hull_meV_per_atom": 0, "magnetic_order_without_4f_moments": "none"}, "notes_on_the_results": {"notes": ["At a charge of −2, it has 1 Tm at 2.01 Å and 3 Rb at 2.39 Å. At a charge of −1, with one unpaired electron and 83% of the atoms' spin on two O, it has 1 Tm at 2.09 Å, 1 O at 2.12 Å and 3 Rb at 2.43 to 2.56 Å. At a charge of 0, it has 1 O at 1.48 Å, and one O atom has moved 0.8 Å away from it. At a charge of +1, with one unpaired electron and 54% of the atoms' spin on two O, it has 1 O at 1.42 Å.", "From its element at 0 K, whatever else that would form, it costs 1.10 eV less.", "At a charge of −1 the defect can capture a hole from the valence-band top, which frees 3.23 eV. The atoms then rearrange, by 20.5 amu^½ Å in mass-weighted distance, and give 2.56 eV to phonons, so the emission peaks at 0.67 eV. Of that relaxation, 0.37 eV is the correction for the cell's size, mostly for the ions' polarisation beyond it. The motion and its forces are only those within the cell. An atom moves by 1.5 Å or more, so that distance is too long if a like site lies nearer. By the forces that set off that motion, the phonons' mean energy is 26 meV, and so the Huang–Rhys factor is 100. That makes the band 0.61 eV wide at half its height in the cold, and 0.89 eV at 300 K. The two states' parabolas cross 0.04 eV up, which is the classical barrier to capture without light. Any error in HSE06's gap passes into these energies. One pair of parabolas doesn't describe so long a move, so the phonons' energy, the Huang–Rhys factor and the barrier can't be trusted. By these energies so much of what the capture frees goes to phonons that it would hardly give light, so its peak and width are only for information. The hole is taken from its band's edge, though by this method it first traps itself in this crystal, by 0.49 eV, which would lower the zero-phonon line by as much. In our tests in GaN, this method's emission peaks were 0.15 to 0.9 eV too low.", "O₂ is taken as no richer than at 1000 K and 1 bar, and all else is at 0 K. With the Fermi level less than 0.78 eV below the conduction-band bottom its energy is below zero, so it would form until it had pushed the Fermi level back.", "At a charge of +2, where it isn't stable, the last carriers may be the band's own, which only so small a cell holds near the defect. The charge −1 is stable by only 0.01 eV, which is within this method's error, so it may not be stable at all. Each charge's spin was chosen at a k-point that splits degenerate levels, and in PBEsol unless another came close there, so a higher one may be the true one. Only its likeliest places were calculated, so a lower one may have been missed. Only the nearest neighbours are listed, so longer bonds may be left out. HSE06 often makes so wide a gap too narrow, by a few tenths of an eV or, in the widest, by over 2 eV, so levels may lie further from one edge or both than is given, and one just inside the true gap may be missed. The edges' error also passes into the formation energies of charged states, and of those with a shallow or localised carrier.", "Another form of this crystal is 2 meV per atom lower, so this one may be unstable to a distortion that this supercell can't hold."], "on_the_method": {"known_error": "This sort of defect wasn't checked systematically, but donors' levels deeper than 0.1 eV were 0.4 eV from measured ones on average, and anion vacancies' 0.6 eV; formation energies were 0.5 eV off for Schottky and Frenkel pairs, nearly all in halides, and a like calculation of neutral oxygen vacancies was 0.8 eV off."}}, "run_times": {"this_property": ["Our DFT code, r²SCAN single point (4 atoms, 196 k-points): 5 s on 4 vCPUs (Intel Xeon).", "Our DFT code, HSE06 single point with band energies (4 atoms, 100 k-points, bands at 1 k-point): 30 s on 16 vCPUs (Intel Xeon).", "Our DFT code, r²SCAN single point with band energies (4 atoms, 432 k-points, bands at 4 k-points): 6 s on 4 vCPUs (Intel Xeon).", "Our DFT code, r²SCAN DFPT Γ-point phonons, permittivity and Born charges with their ground state (4 atoms, 196 k-points, 256-point k-mesh for the field's response in a reduced basis, 672-point k-mesh for the sum of the electric susceptibility): 2.7 min on 4 vCPUs (Intel Xeon).", "pydefect, finite-size charge corrections, 18 runs: 2 to 3 s each on 4 vCPUs (AMD EPYC), summing to 48 s.", "Its runs, timed or not, include those on the perfect crystal, and any on an element, but not those behind its hull of competing phases."]}}